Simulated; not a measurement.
{"formula": "Li2HgCdI6", "space_group": "R3", "property": "electric field gradients and quadrupole couplings", "method": {"name": "r²SCAN+rVV10", "program": "dft", "known_error": "These runs use's own PAW data, which differ from the ground state's."}, "notes": ["The gradients are for atoms at rest. Vzz is the tensor's principal value of largest size. A coupling is the size of eQVzz/h, for the isotope's tabulated quadrupole moment Q (Stone, IAEA, INDC(NDS)-0833, 2021). A site's number counts its element's sites in the structure's order.", "Spin–orbit coupling is left out, which can move the gradients at and beside Hg and I. In our tests it moved some heavy elements' by next to nothing, and Bi's in Bi₂Se₃ by over half.", "We haven't compared a gradient at Hg with measurement, so the known error doesn't cover it.", "The remaining notes are on the crystal's structure and ground state.", "The gap of a halide in r²SCAN+rVV10 is typically 25 to 35% too narrow, by our tests.", "With spin–orbit coupling a gap in r²SCAN+rVV10 is usually too narrow, so it needn't be nearer the real one than the gap without."], "structure": {"cell": {"a": 7.502, "c": 20.522}, "sites": [["Li", "3a", 0, 0, 0], ["Li", "3a", 0, 0, 0.4687], ["Hg", "3a", 0, 0, 0.223], ["Cd", "3a", 0, 0, 0.7868], ["I", "9b", 0.0161, 0.6752, 0.0631], ["I", "9b", 0.0368, 0.3424, 0.5631]], "relaxed_in": "r²SCAN+rVV10", "starting_structure": "a calculated one from the Alexandria database"}, "values": {"sites": {"Li1": {"Vzz_1e21_V_per_m2": 0.025, "asymmetry": 0.0, "isotope": "7Li", "quadrupole_coupling_size_MHz": 0.024, "highest_NQR_line_MHz": 0.012}, "Li2": {"Vzz_1e21_V_per_m2": 0.018, "asymmetry": 0.0, "isotope": "7Li", "quadrupole_coupling_size_MHz": 0.017, "highest_NQR_line_MHz": 0.009}, "Hg": {"Vzz_1e21_V_per_m2": 48.8, "asymmetry": 0.0, "Vzz_axis": "along c", "isotope": "201Hg", "quadrupole_coupling_size_MHz": 456, "highest_NQR_line_MHz": 228}, "Cd": {"Vzz_1e21_V_per_m2": 6.26, "asymmetry": 0.0}, "I1": {"Vzz_1e21_V_per_m2": 29.1, "asymmetry": 0.52, "isotope": "127I", "quadrupole_coupling_size_MHz": 484, "highest_NQR_line_MHz": 138}, "I2": {"Vzz_1e21_V_per_m2": 50.2, "asymmetry": 0.09, "isotope": "127I", "quadrupole_coupling_size_MHz": 836, "highest_NQR_line_MHz": 250}}}, "ground_state": {"method": "r²SCAN+rVV10", "program": "dft", "energy_above_hull_meV_per_atom": 32, "magnetic_order": "none"}, "run_times": {"this_property": ["r²SCAN+rVV10 single point with electric field gradients (10 atoms, 5×5×5 k-mesh): 33 s on 4 vCPUs (Intel Xeon)."]}}